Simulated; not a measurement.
{"subject": "cubic SrTiO₃ with Y on 3.7% of the Sr sites (6.2×10²⁰ cm⁻³)", "series": ["Dopants on 3.7% of the Sr sites of cubic SrTiO₃ (6.2×10²⁰ cm⁻³)", "Y on Sr in cubic SrTiO₃"], "host": {"name": "cubic SrTiO₃", "space_group": "Pm-3m", "conventional_vectors_ang": {"a": [3.907, 0.0, 0.0], "b": [0.0, 3.907, 0.0], "c": [0.0, 0.0, 3.907]}, "about": "Its lattice was relaxed beforehand in our DFT code, with r²SCAN. It's kept cubic, as at room temperature, though its octahedra would turn at 0 K.", "conduction_edge_at": "Γ", "valence_edge_at": "R"}, "cell": {"about": "One neutral dopant in a periodic cell with the undoped lattice, so the dopants form an ordered array, all of them substitutional, with no pairs, clusters or compensating defects. It doesn't show whether so much can be dissolved, or how much of it would be active in a real sample. In particular, one neutral dopant can't form a negative DX centre by taking another's electron.", "formula": "Sr26Ti27O81Y", "nearest_dopants_apart_ang": 11.7, "vectors_ang": [[11.72, 0.0, 0.0], [0.0, 11.72, 0.0], [0.0, 0.0, 11.72]]}, "structure": {"method": "r²SCAN in VASP 6.6.1 (our patched build), on a k-mesh of 3×3×3, through Γ, with our own optimiser. PBEsol first relaxed 6 starts with no symmetry in a cell of 80 atoms: the dopant on its site, with its neighbours moved out or in, with a bond broken in either of two ways, and shaken. r²SCAN then relaxed the lowest few there, each with the symmetry that it nearly had, and the best once more with no symmetry and a bond stretched. The lowest, and up to three others that might be lower at this concentration, were then relaxed in this cell. A form with less symmetry is taken only if it's lower by about 0.03 eV. In r²SCAN, a dopant whose valence differs from the replaced atom's began with a moment, and unless one is given lost it, or was lower without it. A hybrid's own relaxation, which wasn't run, might trap a carrier that this leaves free.", "site": "Sr site, beside 12 O", "point_group": "m-3m", "keeps_the_site's_symmetry": true, "dopant's_move_ang": 0.0, "bonds_ang": ["O 2.676", "O 2.676", "O 2.676", "O 2.676", "O 2.676", "O 2.676", "O 2.676", "O 2.676", "O 2.676", "O 2.676", "O 2.676", "O 2.676"], "the_replaced_atom's_bonds_ang": ["O 2.762", "O 2.762", "O 2.762", "O 2.762", "O 2.762", "O 2.762", "O 2.762", "O 2.762", "O 2.762", "O 2.762", "O 2.762", "O 2.762"], "atoms_near_the_dopant_ang": ["Y 0.000 0.000 0.000", "O 0.000 1.892 1.892", "O 1.892 0.000 1.892", "O 1.892 1.892 0.000", "O 0.000 1.892 -1.892", "O 1.892 0.000 -1.892", "O 0.000 -1.892 1.892", "O 1.892 -1.892 0.000", "O 0.000 -1.892 -1.892", "O -1.892 0.000 1.892", "O -1.892 1.892 0.000", "O -1.892 0.000 -1.892", "O -1.892 -1.892 0.000", "Ti 1.953 1.953 1.953", "Ti 1.953 1.953 -1.953", "Ti 1.953 -1.953 1.953", "Ti 1.953 -1.953 -1.953", "Ti -1.953 1.953 1.953", "Ti -1.953 1.953 -1.953", "Ti -1.953 -1.953 1.953", "Ti -1.953 -1.953 -1.953", "Sr 0.000 0.000 3.907", "Sr 0.000 0.000 -3.907", "Sr 0.000 3.907 0.000", "Sr 0.000 -3.907 0.000", "Sr 3.907 0.000 0.000", "Sr -3.907 0.000 0.000"], "notes": ["Some starts went lower by distorting the host throughout the cell, and those forms weren't taken."]}, "lattice_strain": {"method": "r²SCAN in VASP 6.6.1 (our patched build): the doped cell's stress, less the undoped cell's and corrected for the plane waves' cutoff and the forces left on its atoms, over the host's stiffness. This is the strain that would free the cell, to first order, averaged over the dopant's orientations. It includes the free carriers' own effect. The bands below are at the undoped lattice, and the gap's further change is the undoped host's under this strain, in r²SCAN.", "known_error": "Against measured lattices, for 17 dopants in Si, Ge, diamond, GaAs, GaSb and two oxides, the median error in the strain over the dopants' density was 0.25 Å³, or 9%, with every sign right, which passed our check. In those oxides, Nb's in SrTiO₃ was 1% too large, and Sn's in In₂O₃ 37% too small. It has no layered host.", "mean_linear_strain_percent": -0.051, "linear_strain_over_the_dopants'_density_ang3": -0.82, "gap's_further_change_eV": 0.003}, "bands": {"method": "Each method is a self-consistent run in VASP 6.6.1 (our patched build) on the structure above, with a Gaussian smearing of 0.08 eV and no spin–orbit coupling. Our own script unfolds its orbitals by projecting them on the host's Bloch states. A doped cell's band edge is where most of the weight of the host's edge state has gone, so the dopant's own states may lie in the gap beyond it. Where the dopant splits degenerate states, an edge or valley is the mean of those that fold onto one k-point of the cell. Changes are from the same cell with no dopant, and an edge's own shift is against the mean potential at the cores of the host's atoms beyond the dopant's neighbours. A share on an atom is that of the weight within all the atoms' spheres. Carriers count as free where over half of their orbital (or 35%, if that gives a whole number of them) lies on the host's few states nearest the edge, or nearly all on its nearest dozen, and the edge itself holds some. Two filled orbitals that share one such state evenly count as one. The plane waves reach 430 eV, with the PAW files O_GW, Sr_sv, Ti_sv and Y_sv. The undoped host's Fermi surface for that many carriers comes from fine k-meshes of its primitive cell, in the same method, at 0 K, and gives the rigid bands' values. The unfolded band's shift and slope at 4 pairs of k-points then give the values with the dopant, and those with the same carriers in a uniform background in its place. Those points lie away from the array's Bragg planes, on HSE06's surface for the nearest of 0.5, 1, 2 or 3 carriers in the cell. An ordered array also slows an orbital just by mixing in the host's states that it folds nearby, as a random alloy wouldn't. So the slope is divided by that which the same mixture of up to 14 of the nearest would have in the rigid bands. The Fermi level and the edges keep the array's repulsion between those states, except among nearly level ones, whose mean is taken. The optical mass is ne²/ε₀ωp², with ωp unscreened, so a measured plasma edge lies lower by about √ε∞. It has no enhancement by phonons. None of these functionals has the carriers' dynamical screening, which narrows a real doped crystal's gap, and only the hybrid has part of their exchange. The array folds host states near the conduction edge onto each other, and the dopant's self-consistent potential mixes them. The scattering potential is the root-mean-square matrix element between those that first become nearly level, about 0.04 eV from the edge and 0.54 Å⁻¹ apart, times the cell's volume. Where a second band is nearly level at the same wavevector, the mean includes the element with it too, which may be zero by symmetry. In the Born approximation the rate of scattering between them goes as its square. It isn't a mobility, and says nothing of scattering between other states. It's left out where the dopant mixes them strongly with further levels.", "known_error": "The masses missed our check against measured plasma energies: for 10 pairs of host and dopant, HSE06's median error was 32%, and the meta-GGAs' 19 to 34%. In HSE06, Mo in In₂O₃ got no mass, and counts as a miss. P in Ge was within 1%, Sn in In₂O₃ about 10% too light, C in GaAs 45% too heavy, and Nb in SrTiO₃ 65% too light. Two labs' masses for Al in ZnO themselves differ by a factor of 1.8. The rise of the absorption edge, or of the Fermi level over the valence edge, missed our check: for 10 donors in oxides and GaN, HSE06's was always above the measured one, by a median of 0.24 eV, or 82%, and the meta-GGAs' by 0.23 to 0.29 eV. It had the right order in 39 of the 41 pairs of one lab's samples that differ by over 0.05 eV. The gap's narrowing by carriers missed our check: for Si in β-Ga₂O₃ and Zn in GaAs, HSE06 gave only about 12% of that inferred from measurements, and the meta-GGAs about 5%. In our tests on F in ZnO and Al in Si, a cutoff of 620 eV with finer grids moved the meta-GGAs' change of gap, Fermi level and mass by at most 1%. For Al in 54 atoms of Si, a finer k-mesh moved HSE06's by 3%, 1% and under 1%. The array's shape matters. For 147 dopants in two shapes of cell, scaled to one concentration, r²SCAN's change of gap differed by a median of 0.012 eV (28% of it), and for one in ten by over 0.04 eV, or more than its own size. Between two shapes of cell, for 120 donors and acceptors in r²SCAN, the dopant's effect on the Fermi level differed by a median of 0.006 eV (2% of its depth), and for one in ten by over 0.04 eV (9%). Its effect on the mass differed by under 4% of the mass for nine in ten.", "r²SCAN, a meta-GGA": {"k_mesh": "4×4×4, shifted off Γ", "spin": "It was run without spin.", "outcome": "Each dopant gives 1 free electron to the host's conduction band, or 6.2×10²⁰ cm⁻³.", "undoped_gap_eV": 2.279, "gap_change_eV": 0.063, "conduction_edge": {"shift_eV": 0.039, "weight_kept_percent": 100, "on_the_dopant_percent": 0.2}, "valence_edge": {"shift_eV": -0.023, "weight_kept_percent": 99, "on_the_dopant_percent": 0.1}, "free_electrons": {"with_the_dopant": {"fermi_level_above_the_conduction_edge_eV": 0.112, "fermi_level_above_the_valence_edge_eV": 2.453, "optical_mass_in_electron_masses": 0.724, "unscreened_plasma_energy_eV": 1.09}, "undoped_in_a_uniform_background": {"gap_change_eV": 0.052, "fermi_level_above_the_conduction_edge_eV": 0.112, "optical_mass_in_electron_masses": 0.714, "unscreened_plasma_energy_eV": 1.1}, "undoped_with_rigid_bands": {"fermi_level_above_the_conduction_edge_eV": 0.112, "optical_mass_in_electron_masses": 0.711, "unscreened_plasma_energy_eV": 1.1, "states_at_the_fermi_level_per_eV_cm3": 9.3e+21}, "rigid_bands'_change_with_spin_orbit_coupling": {"fermi_level's_depth_eV": 0.009, "optical_mass_percent": 2}}, "band_at_the_fermi_surface": {"slope_over_the_undoped_band's": 0.98, "at_each_pair_of_k_points": [0.99, 0.98, 0.98, 0.98], "with_only_the_seven_nearest_put_down_to_the_array": 0.98, "with_the_array's_own_slowing": 0.98, "weight_kept_percent": 100, "on_the_dopant_percent": 0.2, "on_the_replaced_atom_when_undoped_percent": 0.1}}, "TASK, a meta-GGA made for band gaps": {"k_mesh": "4×4×4, shifted off Γ", "spin": "It was run without spin.", "outcome": "Each dopant gives 1 free electron to the host's conduction band, or 6.2×10²⁰ cm⁻³.", "undoped_gap_eV": 2.708, "gap_change_eV": 0.071, "conduction_edge": {"shift_eV": 0.045, "weight_kept_percent": 100, "on_the_dopant_percent": 0.2}, "valence_edge": {"shift_eV": -0.026, "weight_kept_percent": 99, "on_the_dopant_percent": 0.1}, "free_electrons": {"with_the_dopant": {"fermi_level_above_the_conduction_edge_eV": 0.103, "fermi_level_above_the_valence_edge_eV": 2.882, "optical_mass_in_electron_masses": 0.752, "unscreened_plasma_energy_eV": 1.07}, "undoped_in_a_uniform_background": {"gap_change_eV": 0.059, "fermi_level_above_the_conduction_edge_eV": 0.103, "optical_mass_in_electron_masses": 0.742, "unscreened_plasma_energy_eV": 1.07}, "undoped_with_rigid_bands": {"fermi_level_above_the_conduction_edge_eV": 0.102, "optical_mass_in_electron_masses": 0.744, "unscreened_plasma_energy_eV": 1.07, "states_at_the_fermi_level_per_eV_cm3": 1e+22}}, "band_at_the_fermi_surface": {"slope_over_the_undoped_band's": 0.99, "at_each_pair_of_k_points": [0.99, 1.0, 1.0, 0.98], "with_only_the_seven_nearest_put_down_to_the_array": 0.99, "with_the_array's_own_slowing": 0.99, "weight_kept_percent": 100, "on_the_dopant_percent": 0.2, "on_the_replaced_atom_when_undoped_percent": 0.1}, "scattering_potential_for_electrons_eV_ang3": 2.0}, "LAK, a meta-GGA made for gaps and bonding": {"k_mesh": "4×4×4, shifted off Γ", "spin": "It was run without spin.", "outcome": "Each dopant gives 1 free electron to the host's conduction band, or 6.2×10²⁰ cm⁻³.", "undoped_gap_eV": 2.488, "gap_change_eV": 0.063, "conduction_edge": {"shift_eV": 0.039, "weight_kept_percent": 100, "on_the_dopant_percent": 0.2}, "valence_edge": {"shift_eV": -0.024, "weight_kept_percent": 99, "on_the_dopant_percent": 0.1}, "free_electrons": {"with_the_dopant": {"fermi_level_above_the_conduction_edge_eV": 0.108, "fermi_level_above_the_valence_edge_eV": 2.659, "optical_mass_in_electron_masses": 0.757, "unscreened_plasma_energy_eV": 1.06}, "undoped_in_a_uniform_background": {"gap_change_eV": 0.053, "fermi_level_above_the_conduction_edge_eV": 0.109, "optical_mass_in_electron_masses": 0.747, "unscreened_plasma_energy_eV": 1.07}, "undoped_with_rigid_bands": {"fermi_level_above_the_conduction_edge_eV": 0.108, "optical_mass_in_electron_masses": 0.745, "unscreened_plasma_energy_eV": 1.07, "states_at_the_fermi_level_per_eV_cm3": 9.5e+21}}, "band_at_the_fermi_surface": {"slope_over_the_undoped_band's": 0.98, "at_each_pair_of_k_points": [0.99, 0.98, 0.98, 0.98], "with_only_the_seven_nearest_put_down_to_the_array": 0.98, "with_the_array's_own_slowing": 0.98, "weight_kept_percent": 99, "on_the_dopant_percent": 0.2, "on_the_replaced_atom_when_undoped_percent": 0.1}, "scattering_potential_for_electrons_eV_ang3": 2.0}, "no_result": {"HSE06": "It wasn't run in this cell."}, "agreement": "The methods agree on the number of free carriers. At the undoped lattice the gap widens in r²SCAN, TASK and LAK. Against the rigid bands', the optical mass changes by no more than 8% in r²SCAN, TASK and LAK."}, "run_times": ["PBEsol relaxation of a doped cell in VASP, 6 runs (80 atoms): 1,865 to 2,684 s each on 8 vCPUs (AMD EPYC, Intel Xeon).", "r²SCAN relaxation of a doped cell in VASP, 5 runs (80 to 135 atoms): 760 to 9,723 s each on 32 vCPUs (AMD EPYC, Intel Xeon).", "r²SCAN bands of the doped cell in VASP (135 atoms): 1,331 s on 32 vCPUs (AMD EPYC).", "r²SCAN stress of the doped cell in VASP (135 atoms): 809 s on 32 vCPUs (AMD EPYC).", "r²SCAN stress of the undoped cell in VASP (135 atoms): 1,156 s on 32 vCPUs (AMD EPYC).", "r²SCAN bands of the undoped cell in VASP (135 atoms): 1,382 s on 32 vCPUs (AMD EPYC).", "r²SCAN bands of the undoped cell with carriers in a uniform background in VASP (135 atoms): 2,423 s on 32 vCPUs (Intel Xeon).", "TASK bands of the doped cell in VASP (135 atoms): 1,808 s on 32 vCPUs (AMD EPYC).", "TASK bands of the undoped cell in VASP (135 atoms): 2,376 s on 32 vCPUs (AMD EPYC).", "TASK bands of the undoped cell with carriers in a uniform background in VASP (135 atoms): 2,158 s on 32 vCPUs (AMD EPYC).", "LAK bands of the doped cell in VASP (135 atoms): 1,257 s on 32 vCPUs (AMD EPYC).", "LAK bands of the undoped cell in VASP (135 atoms): 1,164 s on 32 vCPUs (AMD EPYC).", "LAK bands of the undoped cell with carriers in a uniform background in VASP (135 atoms): 1,517 s on 32 vCPUs (AMD EPYC)."]}